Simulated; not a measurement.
{"material": "amorphous SiO₂/largely crystalline HfO₂ with an oxide layer of Li, at 10.9×10¹⁴ cations/cm²", "family": "thinner and thicker dipole layers between amorphous silica and largely crystalline hafnia", "design": {"dopant": "Li", "codopant": null, "share": 50, "cations": 12}, "added_cations_1e14_per_cm2": {"Li": 10.88}, "method": "Learned potentials made this structure. NEP89 quenched the two films, and PET-MAD relaxed them, and then, with every mass set to 25 u, melted the middle of the stack at 5000 K, held it at 3200 K for 4.5 ps, cooled it to 1400 K in 9 ps and then to 100 K, and relaxed it. r²SCAN at 500 eV (PAW, Γ point, dipole correction) then relaxed it for up to 12 steps, towards 0.12 eV/Å. Atoms tagged 0 stayed where the potentials put them, and those tagged 2 moved as one body. The undoped stacks' and crystalline oxides' values were calculated beforehand in the DFT code, with the same PAW files. A threshold shift is the vacuum step of a blank, which is the same stack with a layer of HfO₂, less this stack's. The blank's layer has as many cations as this one. What HSE06 adds to the blank is taken from a blank with eight. No cell was tested for whether bonds still join the silica to the hafnia.", "check_against_measurements": "At this dose the method failed its check. With La, Al and Y, mean shifts from the blank were 0.37 V off, where predicting no shift gives 0.29, though the three came out in the measured order. From the stack with no layer, which wasn't the check's zero, they were 0.20 V off. The measured values were interpolated or scaled from other doses, and the other elements and quantities are unchecked at this one. No measured shift was compared for Li.", "limits": "There is no silicon channel, gate metal or fixed charge, and the layer was put at the interface by hand. The potentials have no explicit long-range electrostatics. PET-MAD's energies favour large dipoles more than r²SCAN's do, so it probably exaggerates differences between layers. The slab's free faces can set its gap. The melt's height is fixed by an assumed volume for each oxide, which the added thickness mostly repeats.", "note": "This is one small glass. Its step scatters from glass to glass by 0.6 to 1.2 V, depending on the layer, so only the mean of many is a prediction. A state's shares are as the DFT code divides it among the atoms, and another division would give other shares.", "zero_of_the_shifts": "The blank only adds HfO₂ to HfO₂, which should shift nothing, yet its vacuum step lies 0.41 ± 0.05 V from that of the stack with no layer, for an unknown cause. So the zero of these shifts is unsure by about that much, and those from the blank were mostly more negative than the measured ones.", "threshold_shift_of_all_cells_V": {"mean": -1.073, "standard_error": 0.085, "cells": 125, "mean_from_the_stack_with_no_layer": -0.671}, "r2SCAN": {"vacuum_step_hafnia_less_silica_eV": 0.235, "slab_gap_eV": 4.25, "highest_filled_state_shares": {"Si": 0.0, "O": 0.95, "Hf": 0.05, "Li": 0.0}, "lowest_empty_state_shares": {"Si": 0.2, "O": 0.7, "Hf": 0.02, "Li": 0.07}, "threshold_shift_V": -1.584, "largest_force_left_eV_per_angstrom": 0.323, "dopants": {"Li": {"effective_coordination_number": 3.21, "oxygen_bond_angstrom": 1.939, "share_of_its_oxygens_on_Si": 0.46, "share_of_its_oxygens_on_Hf": 0.68}}, "Si_O_Si_bridges": 42, "oxygens_on_one_Si": 12, "O_O_bonds": 0}, "structure_from_the_learned_potentials": {"cell_angstrom": [10.5, 10.5, 28.0], "elements": "Si O Si Si Si O O O O Si O O Si O O O O O Si O O Si O O Si Si O Si O Si O O O O Si O O Si O Si O O O Si Si O Si Si Si O Si O O O Si O O O O O O O O Si O O O O O Si O O O Hf Hf Hf Hf Hf Hf O Hf O Hf O O O O O Hf Hf O O O O Hf O O O Hf O O O O O Hf O O O O Hf Hf Hf Hf O O O O O O O O Hf O Hf O O O Hf O O O O Hf O O O O Hf O Hf O O Hf O Li Li O Li Li O Li Li Li Li O Li O O Li O Li Li", "tags": "111101100011101111100011001001100010010001111001001111000110010000110111121221211111212122211222211112121211212212112211112112211122112222221222111111111111111111", "positions_angstrom": [[8.654, 8.497, 12.124], [9.238, 10.0, 12.2], [5.909, 7.491, 13.183], [2.193, 7.188, 9.66], [8.864, 7.868, 6.487], [0.743, 6.929, 16.435], [1.41, 6.055, 10.414], [5.533, 2.681, 6.824], [7.373, 4.471, 6.184], [2.384, 2.802, 9.04], [2.857, 9.895, 12.851], [9.332, 4.011, 10.476], [5.391, 4.886, 11.934], [10.433, 10.126, 8.715], [4.386, 10.015, 10.502], [10.195, 1.891, 11.88], [8.432, 8.257, 10.545], [3.281, 1.74, 9.837], [7.575, 7.477, 9.418], [9.747, 3.645, 5.536], [7.304, 3.575, 8.629], [9.928, 2.061, 5.916], [6.314, 6.18, 12.281], [9.9, 5.48, 14.444], [4.35, 5.27, 8.944], [6.373, 3.944, 7.335], [2.577, 8.328, 10.751], [0.784, 9.171, 7.703], [3.167, 4.187, 8.825], [0.317, 4.194, 14.138], [0.627, 4.199, 12.455], [6.188, 0.344, 5.806], [8.029, 0.079, 7.651], [1.421, 7.861, 8.389], [0.101, 3.286, 11.2], [2.064, 2.247, 7.577], [4.922, 0.519, 8.158], [6.127, 2.041, 11.962], [10.311, 8.581, 6.566], [8.949, 4.845, 6.317], [3.718, 6.763, 9.024], [3.27, 9.065, 15.44], [6.47, 8.816, 17.325], [8.512, 4.538, 9.184], [4.635, 0.906, 9.74], [1.906, 10.106, 7.02], [2.13, 1.106, 6.443], [8.939, 0.938, 11.566], [5.07, 1.144, 6.658], [5.334, 5.141, 7.676], [3.598, 9.17, 11.672], [4.74, 8.161, 12.247], [8.728, 1.076, 9.954], [7.884, 5.906, 9.734], [7.746, 10.481, 6.045], [3.649, 1.097, 5.86], [9.071, 6.394, 5.812], [5.098, 5.101, 10.345], [6.357, 3.638, 12.079], [9.815, 1.931, 7.545], [0.899, 1.515, 5.445], [5.845, 1.716, 10.378], [9.45, 4.824, 7.874], [9.256, 0.728, 8.484], [8.181, 7.773, 7.972], [7.981, 8.925, 5.606], [2.078, 6.617, 13.802], [7.597, 1.419, 12.309], [8.751, 1.072, 5.328], [2.344, 10.023, 14.427], [6.071, 7.885, 9.44], [1.13, 3.047, 9.997], [1.358, 9.57, 17.828], [7.087, 9.217, 22.243], [3.555, 5.497, 14.727], [8.837, 6.633, 21.144], [5.334, 1.381, 21.141], [3.583, 5.286, 18.547], [5.335, 6.63, 21.145], [8.635, 6.312, 19.083], [6.972, 5.091, 18.554], [7.436, 3.336, 17.641], [5.694, 2.861, 16.534], [5.348, 6.94, 14.583], [1.834, 0.012, 22.612], [9.18, 1.679, 19.073], [0.09, 5.224, 20.664], [2.077, 4.058, 18.204], [0.086, 9.219, 22.243], [1.835, 6.631, 21.148], [0.082, 10.473, 20.659], [1.546, 1.414, 19.118], [9.908, 4.406, 17.38], [3.583, 10.468, 20.657], [0.086, 3.967, 22.245], [7.086, 2.494, 20.853], [1.833, 2.818, 22.669], [3.55, 6.22, 16.661], [9.36, 6.73, 17.292], [2.55, 1.035, 14.84], [5.13, 4.053, 18.106], [8.837, 8.068, 22.671], [4.507, 3.796, 15.24], [5.335, 0.009, 22.614], [4.9, 9.86, 16.462], [0.086, 7.75, 20.853], [7.466, 6.019, 16.803], [8.868, 0.532, 16.597], [8.833, 0.01, 22.618], [2.379, 7.994, 17.357], [8.837, 1.382, 21.143], [3.586, 9.217, 22.242], [10.278, 0.16, 18.239], [1.835, 8.071, 22.672], [4.883, 1.184, 17.13], [2.145, 6.769, 18.943], [7.087, 10.467, 20.658], [3.585, 7.743, 20.856], [10.044, 2.893, 14.674], [6.408, 10.017, 15.09], [0.877, 9.33, 14.516], [7.97, 9.34, 16.139], [0.085, 2.501, 20.85], [8.916, 2.605, 16.375], [3.995, 4.95, 12.715], [7.086, 7.744, 20.854], [8.832, 5.259, 22.615], [0.344, 7.409, 14.388], [9.15, 8.764, 17.897], [5.414, 6.399, 18.991], [5.336, 2.817, 22.668], [3.582, 5.216, 20.662], [0.415, 3.122, 18.743], [3.964, 8.984, 17.986], [7.083, 5.218, 20.66], [3.584, 2.494, 20.854], [5.333, 5.259, 22.617], [3.584, 3.966, 22.245], [8.837, 2.818, 22.671], [1.833, 1.383, 21.14], [0.29, 1.921, 17.101], [5.336, 8.068, 22.668], [7.086, 3.965, 22.243], [1.835, 5.26, 22.624], [2.898, 10.475, 18.777], [2.17, 5.552, 12.119], [8.921, 7.733, 15.402], [5.107, 7.098, 10.659], [6.672, 1.034, 14.123], [5.107, 1.484, 13.006], [7.161, 8.877, 19.129], [3.774, 2.203, 14.059], [10.228, 6.244, 11.191], [5.73, 7.032, 16.819], [7.206, 2.402, 15.298], [1.352, 2.169, 15.57], [7.291, 8.357, 13.041], [1.774, 4.238, 14.905], [4.833, 8.85, 8.654], [9.795, 7.475, 12.597], [1.175, 4.952, 16.681], [8.037, 6.014, 14.858]]}, "structure_after_r2SCAN": {"cell_angstrom": [10.5, 10.5, 28.0], "elements": "Si O Si Si Si O O O O Si O O Si O O O O O Si O O Si O O Si Si O Si O Si O O O O Si O O Si O Si O O O Si Si O Si Si Si O Si O O O Si O O O O O O O O Si O O O O O Si O O O Hf Hf Hf Hf Hf Hf O Hf O Hf O O O O O Hf Hf O O O O Hf O O O Hf O O O O O Hf O O O O Hf Hf Hf Hf O O O O O O O O Hf O Hf O O O Hf O O O O Hf O O O O Hf O Hf O O Hf O Li Li O Li Li O Li Li Li Li O Li O O Li O Li Li", "tags": "111101100011101111100011001001100010010001111001001111000110010000110111121221211111212122211222211112121211212212112211112112211122112222221222111111111111111111", "positions_angstrom": [[8.794, 8.523, 12.088], [9.336, 10.042, 12.125], [6.017, 7.531, 13.075], [2.217, 7.222, 9.668], [8.864, 7.868, 6.487], [1.001, 7.089, 16.431], [1.474, 6.088, 10.458], [5.533, 2.681, 6.824], [7.373, 4.471, 6.184], [2.384, 2.802, 9.04], [2.955, 10.011, 12.8], [9.353, 4.065, 10.479], [5.478, 4.91, 11.892], [10.433, 10.126, 8.715], [4.455, 10.044, 10.477], [10.233, 1.968, 11.897], [8.594, 8.188, 10.52], [3.291, 1.75, 9.836], [7.62, 7.486, 9.439], [9.747, 3.645, 5.536], [7.304, 3.575, 8.629], [9.928, 2.061, 5.916], [6.373, 6.246, 12.121], [10.087, 5.634, 14.469], [4.35, 5.27, 8.944], [6.373, 3.944, 7.335], [2.627, 8.393, 10.72], [0.784, 9.171, 7.703], [3.167, 4.187, 8.825], [0.477, 4.335, 14.147], [0.673, 4.308, 12.433], [6.188, 0.344, 5.806], [8.029, 0.079, 7.651], [1.421, 7.861, 8.389], [0.132, 3.36, 11.209], [2.064, 2.247, 7.577], [4.922, 0.519, 8.158], [6.197, 2.083, 11.976], [10.311, 8.581, 6.566], [8.949, 4.845, 6.317], [3.718, 6.763, 9.024], [3.523, 9.29, 15.386], [6.831, 9.396, 17.559], [8.508, 4.549, 9.184], [4.663, 0.946, 9.743], [1.906, 10.106, 7.02], [2.13, 1.106, 6.443], [9.007, 0.992, 11.553], [5.07, 1.144, 6.658], [5.334, 5.141, 7.676], [3.662, 9.215, 11.651], [4.814, 8.219, 12.204], [8.762, 1.132, 9.946], [7.816, 5.894, 9.688], [7.746, 10.481, 6.045], [3.649, 1.097, 5.86], [9.071, 6.394, 5.812], [5.127, 5.062, 10.31], [6.467, 3.679, 12.054], [9.815, 1.931, 7.545], [0.899, 1.515, 5.445], [5.858, 1.765, 10.395], [9.45, 4.824, 7.874], [9.256, 0.728, 8.484], [8.181, 7.773, 7.972], [7.981, 8.925, 5.606], [2.275, 6.752, 13.794], [7.659, 1.436, 12.297], [8.751, 1.072, 5.328], [2.525, 10.192, 14.4], [6.138, 7.972, 9.504], [1.13, 3.063, 9.989], [1.748, 9.749, 17.861], [7.397, 9.397, 22.285], [3.785, 5.649, 14.728], [9.147, 6.813, 21.186], [5.644, 1.561, 21.184], [3.847, 5.43, 18.579], [5.644, 6.81, 21.188], [8.945, 6.47, 19.136], [7.259, 5.274, 18.576], [7.69, 3.522, 17.648], [5.922, 3.042, 16.542], [5.477, 6.952, 14.46], [2.143, 0.192, 22.655], [9.475, 1.83, 19.103], [0.4, 5.404, 20.707], [2.354, 4.216, 18.288], [0.396, 9.4, 22.286], [2.144, 6.811, 21.191], [0.392, 10.654, 20.702], [1.832, 1.583, 19.15], [10.191, 4.593, 17.425], [3.893, 10.649, 20.7], [0.396, 4.147, 22.288], [7.396, 2.674, 20.896], [2.143, 2.998, 22.712], [3.643, 6.268, 16.667], [9.645, 6.896, 17.35], [2.67, 1.224, 14.744], [5.398, 4.221, 18.135], [9.147, 8.248, 22.713], [4.748, 3.952, 15.235], [5.644, 0.19, 22.657], [5.193, 10.05, 16.383], [0.396, 7.93, 20.896], [7.765, 6.246, 16.886], [9.255, 0.704, 16.59], [9.143, 0.19, 22.661], [2.623, 8.104, 17.337], [9.146, 1.562, 21.186], [3.896, 9.397, 22.284], [10.667, 0.371, 18.268], [2.145, 8.251, 22.715], [5.041, 1.359, 17.04], [2.441, 6.97, 18.975], [7.397, 10.647, 20.7], [3.894, 7.923, 20.899], [10.211, 3.039, 14.693], [6.72, 10.036, 15.076], [1.076, 9.469, 14.545], [8.29, 9.552, 16.247], [0.395, 2.682, 20.893], [9.171, 2.763, 16.426], [4.102, 4.962, 12.701], [7.396, 7.924, 20.897], [9.142, 5.44, 22.658], [0.55, 7.554, 14.401], [9.499, 8.945, 17.962], [5.687, 6.546, 19.072], [5.645, 2.998, 22.71], [3.892, 5.397, 20.704], [0.682, 3.325, 18.796], [4.363, 8.934, 17.83], [7.393, 5.398, 20.702], [3.894, 2.674, 20.897], [5.643, 5.439, 22.66], [3.894, 4.146, 22.288], [9.147, 2.998, 22.714], [2.142, 1.563, 21.182], [0.588, 2.15, 17.14], [5.646, 8.249, 22.711], [7.396, 4.146, 22.286], [2.145, 5.441, 22.667], [3.233, 10.648, 18.8], [2.314, 5.614, 12.155], [9.178, 7.929, 15.457], [5.137, 7.101, 10.634], [6.879, 1.135, 14.153], [5.22, 1.552, 13.072], [7.738, 9.33, 19.247], [3.926, 2.418, 14.08], [10.368, 6.221, 11.375], [5.818, 7.913, 17.966], [7.439, 2.474, 15.364], [1.576, 2.373, 15.565], [7.408, 8.373, 12.951], [1.96, 4.35, 14.853], [4.915, 8.935, 8.709], [9.964, 7.575, 12.622], [1.484, 5.104, 16.689], [8.166, 6.321, 14.994]]}, "run_times": ["melt and quench of 2 cells with the learned potential PET-MAD, 64 runs (162 atoms): 2,382 to 5,534 s each on 4 vCPUs (AMD EPYC, Intel Xeon).", "r²SCAN relaxation, 125 runs (162 atoms): 84 to 815 s each on 16 vCPUs (AMD EPYC, Intel Xeon).", "HSE06 single point, 4 runs (162 atoms): 413 to 590 s each on 16 vCPUs (AMD EPYC)."]}